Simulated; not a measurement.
{"formula": "WSi2O6", "space_group": "C2/c", "property": "electronic permittivity and Born charges", "method": {"name": "HSE06 perturbation theory, with the ions held, on the structure from r²SCAN+U (U = 3 eV on W), in its magnetic order", "program": "dft", "known_error": "In our tests of HSE06 on 15 magnetic insulators, beside four in which it gave no value or didn't finish, the electronic permittivity was typically 6% from the measured one, and no crystal's mean error was much over 10%, except in two compounds of Eu, whose values were 20 and 51% too high, but no tested crystal had a moment on a 4d or 5d metal."}, "notes": ["The indices and the reflectance, at normal incidence, hold well below the gap and above the vibrations, and the polarisability is by Clausius and Mossotti's relation. A single permittivity is a mean over directions, and the single index and the reflectance follow from the mean electronic permittivity. The principal indices are listed lowest first, and the birefringence is their spread.", "Tensors have x along a and y in the plane of a and b, and a Born tensor is that of the atom at its site's listed position, with a row for each direction of the field. An element's sites are numbered in the structure's order.", "The structure's stability wasn't tested in HSE06.", "The values leave out spin–orbit coupling.", "The remaining notes are on the crystal's structure and ground state.", "The gap in r²SCAN+U may be too narrow, but a U on Mo or W can also open a gap in a crystal that is really a metal.", "The magnetic orders were compared without spin–orbit coupling, which is strong on W, and can change which is lowest.", "r²SCAN+U can choose the wrong magnetic order, or give one to a crystal that really has none."], "caution": "The crystal's structure or ground state is in some doubt; see the notes after the results.", "values": {"electronic_permittivity": 3.25, "refractive_index": 1.8, "principal_refractive_indices": [1.799, 1.803, 1.805], "birefringence": 0.006, "reflectance_below_the_gap": 0.082, "electronic_polarisability_Å3_per_formula_unit": 11.4, "electronic_permittivity_tensor": [[3.25, 0, -0.01], [0, 3.26, 0], [-0.01, 0, 3.24]], "born_charges_e": [{"site": "W", "mean": 4.53, "tensor": [[4.75, 0, -0.27], [0, 4.31, 0], [-0.32, 0, 4.52]]}, {"site": "Si", "mean": 3.75, "tensor": [[3.65, 1.14, 0.12], [0.38, 3.89, 0.11], [0.35, 0.08, 3.7]]}, {"site": "O1", "mean": -2.03, "tensor": [[-2.13, -0.56, -0.34], [-0.57, -1.43, 0.47], [-0.47, 0.44, -2.53]]}, {"site": "O2", "mean": -2.12, "tensor": [[-2.35, -1.79, 0.03], [-1.33, -2.94, 0], [0.1, -0.03, -1.09]]}, {"site": "O3", "mean": -1.86, "tensor": [[-1.55, 0.29, 0.33], [0.29, -1.68, -0.86], [0.18, -0.76, -2.34]]}]}, "structure": {"cell": {"a": 9.724, "b": 9.093, "c": 5.373, "beta": 110.65}, "sites": [["W", "4e", 0, 0.1061, 0.25], ["Si", "8f", 0.1933, 0.4187, 0.2457], ["O", "8f", 0.1237, 0.0641, 0.6352], ["O", "8f", 0.1397, 0.2516, 0.2082], ["O", "8f", 0.1387, 0.4977, 0.4636]], "relaxed_in": "r²SCAN+U (U = 3 eV on W)", "starting_structure": "a calculated one from the Alexandria database"}, "ground_state": {"method": "r²SCAN+U", "program": "dft", "energy_above_hull_meV_per_atom": 84, "magnetic_order": "ferromagnetic", "kind_of_order_is_decided_in_this_method": false}, "notes_on_the_results": {"notes": ["The remaining notes are on the crystal's structure and ground state.", "Started from a learned potential's guess instead, DFT relaxes the crystal into another form, with space group C2/c and 11.99 Å³ per atom, which is 10 meV per atom lower.", "Another structure of this formula, one from the Materials Project in space group C2/c too, with much the same sites but 3% smaller in volume, lies 10 meV per atom below the crystal.", "The magnetic order is undecided, since the lowest states are too close to rank with confidence.", "The gap depends on the order: in r²SCAN+U and on the same k-points, another state, with opposed spins and no net moment, has a gap that is 0.06 eV wider.", "A U works against bonds between atoms of Mo or W, and favours moments in their place: in our tests with r²SCAN, it removed the pairs of MoO₂'s measured structure, and took the real La₂Mo₂O₇ from 9 to 67 meV per atom above the hull. Here such atoms have moments and lie near enough to bond, so those moments, the structure and any gap may be false, and the crystal may seem more stable than it is."]}, "run_times": {"this_property": ["HSE06 single point (18 atoms, 24 k-points, spin-polarised): 1.9 min on 16 vCPUs (AMD EPYC).", "HSE06 DFPT permittivity and Born charges with their ground state (18 atoms, 24 k-points, 96-point k-mesh for the field's response in a reduced basis, 288-point k-mesh for the sum of the electric susceptibility, 12-point k-mesh for the exact exchange in that response, spin-polarised): 71 min on 32 vCPUs (AMD EPYC).", "Together these used 38 vCPU-hours."]}}